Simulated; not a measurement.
{"title": "Co-reactant's ligand exchange, on α-cristobalite SiO₂(101) with 4.9 single silanols per nm²: first SiH₃(NiPr₂) binds at O–H and loses NiPr₂ as HNiPr₂; and in this step tBuOH replaces the grafted group's H with OtBu, releasing H₂", "sort": "co-reactant's ligand exchange", "process": "Steps of this sort occur in a co-reactant's half-cycle of atomic layer deposition. These molecules and this surface are one of many combinations that were calculated for comparison, and need not be a working process.", "equation": "O–SiH₃* + tBuOH → O–SiH₂(OtBu)* + H₂", "notation": "A star marks what is bound to the surface. The atoms before a grafted atom count the surface's hydrogens that its ligands have taken, and it may be bonded to more. NiPr₂ is diisopropylamido.", "surface": "α-cristobalite SiO₂(101) with 4.9 single silanols per nm², carrying the product of O–H* + SiH₃(NiPr₂) → O–SiH₃* + HNiPr₂. Its Si atom is bonded to one O of the face's own", "molecules": ["SiH₃(NiPr₂), (diisopropylamino)silane (DIPAS)", "tBuOH, tert-butanol", "H₂, hydrogen"], "series": [{"series": "on α-cristobalite SiO₂(101) with 4.9 single silanols per nm²: first SiH₃(NiPr₂) binds at O–H and loses NiPr₂ as HNiPr₂; and in this step HY replaces the grafted group's H with Y, releasing H₂", "what_changes": "the molecule HY", "here": "tBuOH"}], "method": {"slab": "The slab was cut from the bulk crystal, with two sheets of tetrahedra. Its lowest layers are held at the bulk's places, and their cut bonds are capped with H. Its top was annealed with the learned potential PET-MAD-S 1.6, and r²SCAN+rVV10 then chose among several forms. The cell has r²SCAN+rVV10's own lattice constants. For this record DFT relaxed all but the 40 held atoms of the slab's 115 (Si₃₃H₁₈O₆₄), in a periodic cell of 12.86 by 12.86 Å at 99° (1.63 nm²) that is 27.5 Å high. Any DFT that went into making the slab beforehand, as for its lattice constants, was done in our DFT code, another plane-wave PAW code.", "dft": "Plane-wave PAW DFT in VASP 6.6.1, with a cutoff of 500 eV, the Γ point alone, Gaussian smearing of 0.01 eV and a dipole correction. Each gas is one molecule in a box, at the same cutoff. The PAW datasets are VASP's C_GW_new, H_GW, O_GW_new and Si, whose projectors are applied in real space on slabs. Structures were converged on r²SCAN+rVV10's own forces, to 0.03 eV/Å unless a doubt says otherwise, by our optimiser, in which a learned potential only chooses the next point. Each energy is then a single point from a fresh start, with its total moment held at a whole number. Where a closed shell on a slab had orbitals that polarise easily, or a narrow gap, a start with opposed moments was tried too, and a triplet if that won, if the gap was narrow or, in r²SCAN+rVV10, if one atom had filled and empty levels close together. A molecule with a small gap was tried at other total moments. Other methods began from r²SCAN+rVV10's moments, and on a slab kept an open shell's total. The lowest state is given, and that search can miss a lower one. The values in HSE06-D3(BJ), rev-vdW-DF2 and RPBE are such single points on r²SCAN+rVV10's structures, and not those methods' own minima or saddles. RPBE has no dispersion term, so can put a state that dispersion binds, as it does a large adsorbed molecule, far too high. Short launches in RPBE start each run, seed its spins, and print the charges of r²SCAN+rVV10's orbitals, which they then hold still. Their energies and forces, of which VASP can warn, aren't used.", "search": "Paths were searched with the potential PET-MAD (PET-MAD-S 1.6, learned from r²SCAN without spin), with D3(BJ) added. From 8 choices of reacting atoms it relaxed 219 poses with the bonds half made, tried to climb from 32 of them to saddles, and drove the bonds from 20 other starts, and found 52 paths, repeats included. The choices were of these sorts: at the grafted Si, with the molecule's hydrogen going straight to the H; at the grafted Si, with the molecule's proton passed on by an OH bonded to one Si. A second learned potential made 192 further searches for saddles and relaxed 200 poses of the adsorbed gas. 10 of the lowest paths were then tried in DFT. The record gives one that runs downhill from the gas if there is one, and otherwise the lowest, preferring those without side reactions. Each saddle has a negative curvature in DFT, and was followed down on both sides. A lower path, or another reaction altogether, may exist. Any barrier between the gas and the path's start wasn't searched for in DFT.", "clusters": "A value “on a cluster” is the slab's in HSE06-D3(BJ), plus the named method's less HSE06-D3(BJ)'s on C4H18O3Si2, which is cut from each structure around the reacting atoms, with H on its 4 cut bonds. A gas is its own cluster. Those runs are PySCF's, all-electron and scalar-relativistic (X2C), with density fitting and no counterpoise correction. The functionals are in x2c-TZVPPall with added diffuse functions, and the VV10 and rVV10 terms are evaluated on densities that were converged without them. CCSD(T) is on restricted Hartree–Fock orbitals in x2c-TZVPPall, with a frozen core, and without the empty natural orbitals that MP2 and HSE06 hardly fill. MP2 adds those orbitals and the step to x2c-QZVPPall with diffuse functions, without extrapolating. Whatever the cluster leaves out, such as most of a molecule's binding by dispersion, stays the hybrid's. As a test of the cut, the change from r²SCAN+rVV10 to HSE06-D3(BJ) in the barrier differs by 0.04 eV between cluster and slab, or 3% of that value. In six other cases, ωB97M-V's values on a cluster lay a mean 0.07 eV (6%) from its values on the whole slab in our DFT code, mostly binding more, and 0.19 eV (25%) for one adsorption.", "zero_point_terms": "They are harmonic, from the vibrations of 11 atoms at and around the reacting bonds, with all the others held. Each is for r²SCAN+rVV10's own states, and needn't suit a method whose value is between others. None is given for a value whose free molecule isn't wholly among those atoms. DFT's are from central differences of 0.03 Å, which soften the turning of an X–H, so that a free H₂'s or HF's reads up to about 200i cm⁻¹. "}, "known_errors": ["This sort of step missed our check against measurements. Against 4 measured apparent activation energies, of silanes with silica's OH and of water with Al–CH₃, with zero-point terms added, r²SCAN+rVV10 was off by 0.27 eV on average (31% of their mean size), and too low in 2. On the same structures the error was 0.26 eV (30%) in HSE06-D3(BJ), 0.28 eV (33%) in rev-vdW-DF2, 0.48 eV (56%) in RPBE. Of 5 differences over 0.3 eV between those cases, r²SCAN+rVV10 had the right sign in 3, and was off by 0.45 eV (55%) on average. One reference was measured in supercritical CO₂, and one is our slope through two measured rates. No barrier of a metal precursor, or on a nitride, was checked. As a rough test of energies, one molecule's ligand exchanges in r²SCAN+rVV10 released this share of a whole cycle's measured heat, which includes the film's condensation: 72% for Al₂O₃. These checks, and any counts of repeated searches, are from calculations in our DFT code, another code. On our DFT code's structures for 81 cases, VASP's barriers and energies differed from that code's by a mean 0.016 eV in r²SCAN+rVV10 (1.4% of their mean size), by 0.009 eV or less in HSE06-D3(BJ) and RPBE (under 1%), and by 0.031 eV in rev-vdW-DF2 (3%). In the 38 quickest of 64 cases that were repeated whole, r²SCAN+rVV10's values differed by a median 0.013 eV (1%). But three of those searches ended with another path or site, and had values up to fourfold, or 1.5 eV, apart.", "In 97 random steps of this kind, searched with one potential, a second search with twice the tries found a path more than 0.1 eV lower, or one with no barrier, in 16, where barriers averaged 0.9 eV. Three slower ones hadn't ended, and neither search can find a mechanism that wasn't among its routes.", "In our DFT code, a finer k-mesh moved barriers and reaction energies by under 0.01 eV on average (under 1%), and by 0.17 eV at most.", "Energies are electronic ones, extrapolated to no smearing, with no zero-point, thermal or entropy terms and no spin–orbit coupling. They hold for this slab and coverage, and the slab's size wasn't varied for this case."], "doubts": ["Some of these results are doubtful; see the notes after them."], "reacting_bonds": {"site_and_mechanism": "at the grafted Si, with the molecule's proton passed on by an OH bonded to one Si", "bonds_to_form": ["Si112–O120", "H130–O106", "H109–H115"], "bonds_to_break": ["O120–H130", "O106–H109", "Si112–H115"]}, "outcome": "One saddle was found on the path.", "values": [{"quantity": "barrier", "definition": "The energy of the saddle less that of the adsorbed complex. The path itself starts 0.68 eV above the latter, and no barrier between those two was calculated.", "eV": {"r²SCAN+rVV10": 1.53, "CCSD(T) on a cluster": 1.87, "HSE06-D3(BJ)": 1.64, "rev-vdW-DF2": 1.53, "RPBE": 1.86, "ωB97M-V on a cluster": 1.79}, "agreement": "The slab's 3 methods with dispersion span 0.11 eV, or 7% of r²SCAN+rVV10's value.", "zero_point_term_to_add_eV": {"r²SCAN+rVV10": -0.13}}, {"quantity": "saddle's energy from the gas", "definition": "The energy of the saddle less that of the reactants apart. It's negative where the saddle lies below the gas's level.", "eV": {"r²SCAN+rVV10": 0.55, "CCSD(T) on a cluster": 0.92, "HSE06-D3(BJ)": 0.68, "rev-vdW-DF2": 0.61, "RPBE": 1.52, "ωB97M-V on a cluster": 0.84}, "agreement": "The slab's 3 methods with dispersion agree on the sign, and span 0.13 eV, or 24% of r²SCAN+rVV10's value. RPBE, without dispersion, has the same sign as r²SCAN+rVV10."}, {"quantity": "reverse barrier", "definition": "The energy of the saddle less that of the path's end.", "eV": {"r²SCAN+rVV10": 2.0, "CCSD(T) on a cluster": 2.33, "HSE06-D3(BJ)": 2.0, "rev-vdW-DF2": 1.99, "RPBE": 2.12, "ωB97M-V on a cluster": 2.23}, "agreement": "The slab's 3 methods with dispersion span 0.01 eV, or 1% of r²SCAN+rVV10's value.", "zero_point_term_to_add_eV": {"r²SCAN+rVV10": 0.05}}, {"quantity": "adsorption energy", "definition": "The energy of the adsorbed complex less that of the reactants apart. It's negative where the gas binds, before it reacts. Only places near the reacting sites were searched.", "eV": {"r²SCAN+rVV10": -0.98, "CCSD(T) on a cluster": -0.95, "HSE06-D3(BJ)": -0.96, "rev-vdW-DF2": -0.92, "RPBE": -0.34, "ωB97M-V on a cluster": -0.95}, "agreement": "The slab's 3 methods with dispersion agree on the sign, and span 0.06 eV, or 6% of r²SCAN+rVV10's value. RPBE, without dispersion, has the same sign as r²SCAN+rVV10."}, {"quantity": "reaction energy", "definition": "The energy of the products apart less that of the reactants apart. It's negative where the step releases energy. The surface after was relaxed from this path's end, and may not be in its lowest form.", "eV": {"r²SCAN+rVV10": -1.41, "CCSD(T) on a cluster": -1.36, "HSE06-D3(BJ)": -1.26, "rev-vdW-DF2": -1.33, "RPBE": -0.61, "ωB97M-V on a cluster": -1.34}, "agreement": "The slab's 3 methods with dispersion agree on the sign, and span 0.15 eV, or 11% of r²SCAN+rVV10's value. RPBE, without dispersion, has the same sign as r²SCAN+rVV10."}, {"quantity": "reaction energy before anything leaves", "definition": "The energy of the path's end less that of the reactants apart.", "eV": {"r²SCAN+rVV10": -1.45, "CCSD(T) on a cluster": -1.41, "HSE06-D3(BJ)": -1.32, "rev-vdW-DF2": -1.38, "RPBE": -0.6, "ωB97M-V on a cluster": -1.39}, "agreement": "The slab's 3 methods with dispersion agree on the sign, and span 0.13 eV, or 9% of r²SCAN+rVV10's value. RPBE, without dispersion, has the same sign as r²SCAN+rVV10."}, {"quantity": "desorption energy of what leaves", "definition": "The energy of the products apart less that of the path's end. It includes the surface's relaxation afterwards, and no barrier to it was searched for.", "eV": {"r²SCAN+rVV10": 0.04, "CCSD(T) on a cluster": 0.05, "HSE06-D3(BJ)": 0.06, "rev-vdW-DF2": 0.05, "RPBE": -0.01, "ωB97M-V on a cluster": 0.05}, "agreement": "The slab's 3 methods with dispersion agree on the sign, and span 0.02 eV.", "zero_point_term_to_add_eV": {"r²SCAN+rVV10": -0.04}}], "rate_constants": {"about": "log₁₀ of rates in s⁻¹ over one saddle at one site, by harmonic transition-state theory. Each takes its method's energies, and r²SCAN+rVV10's quantum vibrations of the atoms that the zero-point terms cover, with those under 50 cm⁻¹ raised to that. The spread is that of the methods with dispersion. It isn't the whole error, since tunnelling, other paths, anharmonic motion and the other atoms' entropy are left out. None is given where a barrier is too low for the theory, or from a molecule that the method binds by under 3kT. They haven't been checked against measurements, and aren't rates of growth or etching.", "tables": [{"of": "From the adsorbed complex over the saddle. The molecule can desorb instead, so this doesn't rank gases by how readily they react.", "rates": [{"celsius": 100, "log10_per_second": {"r²SCAN+rVV10": -7.4, "CCSD(T) on a cluster": -12.1, "HSE06-D3(BJ)": -9.0, "rev-vdW-DF2": -7.5, "RPBE": -11.9, "ωB97M-V on a cluster": -11.0}, "spread_in_decades": 4.7}, {"celsius": 200, "log10_per_second": {"r²SCAN+rVV10": -3.5, "CCSD(T) on a cluster": -7.2, "HSE06-D3(BJ)": -4.8, "rev-vdW-DF2": -3.6, "RPBE": -7.1, "ωB97M-V on a cluster": -6.3}, "spread_in_decades": 3.7}, {"celsius": 300, "log10_per_second": {"r²SCAN+rVV10": -1.0, "CCSD(T) on a cluster": -4.1, "HSE06-D3(BJ)": -2.0, "rev-vdW-DF2": -1.1, "RPBE": -4.0, "ωB97M-V on a cluster": -3.3}, "spread_in_decades": 3.1}, {"celsius": 400, "log10_per_second": {"r²SCAN+rVV10": 0.8, "CCSD(T) on a cluster": -1.8, "HSE06-D3(BJ)": -0.1, "rev-vdW-DF2": 0.7, "RPBE": -1.7, "ωB97M-V on a cluster": -1.2}, "spread_in_decades": 2.6}]}]}, "notes": ["A separate search over sites and conformers found no product of this equation alone that lies more than 0.05 eV below this path's.", "HSE06-D3(BJ)'s exact exchange is on VASP's coarser grid (PRECFOCK = Fast). "], "states": {"about": "All of these are r²SCAN+rVV10's, unless a key names another method. An atom's number is its place in the cell, and a bonded neighbour is any atom within about 1.3 times the sum of the covalent radii, which at a saddle can be a mere contact. Energies count from the surface before the step, with any arriving gas far away. An imaginary wavenumber is from DFT's curvature along a direction that the optimiser's model gave, so its size is roughly a lower limit. Stiff vibrations are the harmonic ones above 1300 cm⁻¹, of the atoms around the reacting bonds alone. A slab's gap and edges are those of the whole thin slab at its k-points, surface states and underside included, so they aren't the material's own. Where a molecule has no bound empty level, its LUMO is a state of its box. The dipole is the whole cell's, and is positive where its positive end is on top. Bader's charges are from VASP's smooth valence density, in basins that critic2 found, and in tests lay up to 0.23 e from those of our DFT code (about 6% of Si's, and 10% of H's). ", "in_order": [{"state": "the surface before the step", "is": "a minimum", "lengths_Å": {"H109–H115": 3.61, "O106–H109": 0.96, "Si112–H115": 1.48}, "stiff_vibrations_per_cm": [2196, 2234, 2247, 3764], "bonded_neighbours_Å": {"O106": "H109 0.96, Si82 1.63", "H109": "O106 0.96", "Si112": "H114 1.48, H115 1.48, H113 1.49, O98 1.63", "H115": "Si112 1.48"}, "bader_charges_e": {"O106": -1.46, "H109": 0.65, "Si112": 2.78, "H115": -0.64}, "gap_eV": {"r²SCAN+rVV10": 6.6, "HSE06-D3(BJ)": 7.51}, "band_edges_from_the_vacuum_eV": {"r²SCAN+rVV10": {"highest_filled": -8.12, "lowest_empty": -1.52}, "HSE06-D3(BJ)": {"highest_filled": -8.86, "lowest_empty": -1.35}}, "dipole_e_Å": 0.0}, {"state": "the arriving gas", "is": "a molecule of C₄H₁₀O", "lengths_Å": {"O120–H130": 0.96}, "stiff_vibrations_per_cm": [1325, 3769], "bonded_neighbours_Å": {"O120": "H130 0.96, C117 1.44", "H130": "O120 0.96"}, "bader_charges_e": {"O120": -1.18, "H130": 0.61}, "homo_lumo_gap_eV": {"r²SCAN+rVV10": 6.19, "HSE06-D3(BJ)": 6.8}}, {"state": "the adsorbed complex", "is": "a minimum off the path, the lowest that was found with the gas whole, which may lie at another site", "energy_eV": -0.98, "lengths_Å": {"O120–H130": 0.98, "O120–H104": 1.71, "O120–H111": 1.76}, "stiff_vibrations_per_cm": [1388, 2180, 2226, 2244, 3501, 3752], "bonded_neighbours_Å": {"H104": "O100 0.98", "H111": "O108 0.98", "O120": "H130 0.98, C117 1.47", "H130": "O120 0.98"}, "bader_charges_e": {"H104": 0.71, "H111": 0.69, "O120": -1.22, "H130": 0.67, "sum over the atoms from the gas": 0.06}, "gap_eV": {"r²SCAN+rVV10": 6.31, "HSE06-D3(BJ)": 7.31}, "dipole_e_Å": 0.47}, {"state": "the path's start", "is": "a minimum", "energy_eV": -0.3, "lengths_Å": {"Si112–O120": 2.65, "H130–O106": 1.97, "H109–H115": 2.24, "O120–H130": 0.97, "O106–H109": 0.97, "Si112–H115": 1.48}}, {"state": "the saddle", "is": "a saddle", "energy_eV": 0.55, "lengths_Å": {"Si112–O120": 1.77, "H130–O106": 1.41, "H109–H115": 1.06, "O120–H130": 1.06, "O106–H109": 1.16, "Si112–H115": 1.82}, "angles_deg": {"H130–O120–Si112": 112, "H115–Si112–O120": 83, "O120–H130–O106": 162, "H109–O106–H130": 78, "O106–H109–H115": 162, "Si112–H115–H109": 119}, "imaginary_wavenumber_per_cm": 809, "stiff_vibrations_per_cm": [1424, 1663, 1768, 2139, 2180, 2237], "bonded_neighbours_Å": {"O106": "H109 1.16, Si82 1.62", "H109": "O106 1.16", "Si112": "H114 1.49, H113 1.49, H115 1.82, O98 1.64, O120 1.77", "H115": "Si112 1.82", "O120": "H130 1.06, C117 1.51, Si112 1.77", "H130": "O120 1.06"}, "bader_charges_e": {"O106": -1.45, "H109": 0.49, "Si112": 2.9, "H115": -0.54, "O120": -1.33, "H130": 0.68}, "gap_eV": {"r²SCAN+rVV10": 5.17, "HSE06-D3(BJ)": 5.84}, "dipole_e_Å": 0.45}, {"state": "the path's end", "is": "a minimum", "energy_eV": -1.45, "lengths_Å": {"Si112–O120": 1.64, "H130–O106": 0.99, "H109–H115": 0.75, "O120–H130": 1.7, "O106–H109": 3.01, "Si112–H115": 4.65}, "stiff_vibrations_per_cm": [2220, 2252, 3278, 4361], "bonded_neighbours_Å": {"O106": "H130 0.99, Si82 1.62", "H109": "H115 0.75", "Si112": "H113 1.48, H114 1.48, O98 1.62, O120 1.64", "H115": "H109 0.75", "O120": "C117 1.47, Si112 1.64", "H130": "O106 0.99"}, "bader_charges_e": {"O106": -1.53, "H109": 0.01, "Si112": 2.93, "H115": -0.01, "O120": -1.38, "H130": 0.71}, "gap_eV": {"r²SCAN+rVV10": 6.0, "HSE06-D3(BJ)": 6.94}, "dipole_e_Å": 0.31}, {"state": "the surface after the step", "is": "a minimum", "lengths_Å": {"Si112–O120": 1.64, "H130–O106": 0.99, "O120–H130": 1.7}, "stiff_vibrations_per_cm": [2221, 2253, 3270], "bonded_neighbours_Å": {"O106": "H130 0.99, Si82 1.62", "Si112": "H113 1.47, H114 1.48, O98 1.63, O120 1.64", "O120": "C117 1.47, Si112 1.64", "H130": "O106 0.99"}, "bader_charges_e": {"O106": -1.55, "Si112": 2.93, "O120": -1.38, "H130": 0.73}, "gap_eV": {"r²SCAN+rVV10": 5.97, "HSE06-D3(BJ)": 6.9}, "band_edges_from_the_vacuum_eV": {"r²SCAN+rVV10": {"highest_filled": -7.1, "lowest_empty": -1.13}, "HSE06-D3(BJ)": {"highest_filled": -7.84, "lowest_empty": -0.95}}, "dipole_e_Å": 0.3}, {"state": "the leaving gas", "is": "a molecule of H₂", "lengths_Å": {"H109–H115": 0.74}, "stiff_vibrations_per_cm": [4380], "bonded_neighbours_Å": {"H109": "H115 0.74", "H115": "H109 0.74"}, "bader_charges_e": {"H109": -0.03, "H115": 0.03}, "homo_lumo_gap_eV": {"r²SCAN+rVV10": 10.87, "HSE06-D3(BJ)": 11.46}}]}, "structures": {"about": "Positions in Å of the reacting groups and the atoms that hold them, with the vacuum along +z. The slab is periodic in its plane, so two bonded atoms may be printed a cell apart. The minima and saddles are r²SCAN+rVV10's.", "the path's start": "Si82 3.46 2.89 12.83; O98 3.10 -1.79 13.99; O106 3.16 2.43 14.37; H109 2.31 2.00 14.50; Si112 3.60 -0.71 15.15; H113 4.59 0.13 14.46; H114 4.14 -1.50 16.27; H115 2.37 0.02 15.54; C116 6.38 0.42 17.55; C117 5.70 1.68 17.04; C118 6.39 2.21 15.79; C119 5.65 2.75 18.12; O120 4.34 1.29 16.73; H121 7.39 0.65 17.90; H122 6.45 -0.33 16.76; H123 5.81 0.00 18.39; H124 6.40 1.44 15.01; H125 5.87 3.09 15.40; H126 7.42 2.49 16.01; H127 5.10 3.63 17.76; H128 5.14 2.37 19.01; H129 6.66 3.07 18.41; H130 4.01 1.93 16.07", "the saddle": "Si82 3.41 2.79 12.80; O98 3.24 -1.48 13.86; O106 3.25 2.18 14.29; H109 2.58 1.26 14.50; Si112 3.45 -0.93 15.39; H113 4.50 -1.88 15.84; H114 2.43 -1.11 16.46; H115 2.23 0.33 14.88; C116 6.00 -0.15 17.35; C117 5.37 1.01 16.63; C118 6.40 1.89 15.95; C119 4.44 1.81 17.53; O120 4.51 0.48 15.50; H121 6.66 0.25 18.12; H122 6.60 -0.76 16.66; H123 5.26 -0.79 17.84; H124 7.05 1.29 15.31; H125 5.92 2.67 15.35; H126 7.02 2.37 16.71; H127 3.97 2.63 16.98; H128 3.66 1.17 17.94; H129 5.01 2.23 18.36; H130 4.14 1.31 14.96", "the path's end": "Si82 3.35 2.77 12.79; O98 3.27 -1.42 13.86; O106 2.97 2.12 14.22; H109 1.17 1.93 16.63; Si112 3.81 -1.28 15.38; H113 4.82 -2.32 15.67; H114 2.66 -1.41 16.30; H115 0.46 1.69 16.65; C116 5.94 -0.16 17.35; C117 5.19 0.89 16.54; C118 6.17 1.83 15.85; C119 4.21 1.66 17.40; O120 4.43 0.24 15.47; H121 6.53 0.33 18.12; H122 6.61 -0.73 16.71; H123 5.24 -0.84 17.85; H124 6.88 1.27 15.24; H125 5.64 2.54 15.20; H126 6.73 2.40 16.59; H127 3.67 2.41 16.81; H128 3.47 0.98 17.85; H129 4.74 2.17 18.21; H130 3.54 1.43 14.62"}, "notes_on_the_results": {"doubts": ["The path's start lies 0.68 eV above the adsorbed complex. No path up to it was converged, so a higher saddle may lie there. Or a much easier way may start from that complex."]}, "run_times": ["search for the lowest product with the learned potential PET-MAD and D3(BJ), 2 runs (130 to 137 atoms): 437 to 790 s each on 16 vCPUs (AMD EPYC).", "first guesses at the step's saddles with the learned potential PET-MAD and D3(BJ), 2 runs (130 to 137 atoms): 372 to 559 s each on 16 vCPUs (AMD EPYC).", "relaxations with a learned potential, and not DFT, 3 runs (115 to 130 atoms): 38 to 85 s each on one shared H100.", "checks of the proposed structures with the learned potential PET-MAD and D3(BJ), 3 runs (130 to 137 atoms): 33 to 324 s each on 8 vCPUs (AMD EPYC, Intel Xeon).", "search for the step's paths with the learned potential PET-MAD and D3(BJ) (130 atoms): 3,151 s on 16 vCPUs (Intel Xeon).", "searches for saddles and their ends with a learned potential, and not DFT, 3 runs (130 atoms): 41 to 95 s each on one shared H100.", "single points of a molecule or a capped cluster in HSE06-D3(BJ), ωB97M-V, r²SCAN+rVV10, in a triple-zeta basis, in PySCF, 7 runs (2 to 27 atoms): 7 to 254 s each on 8 vCPUs (AMD EPYC).", "CCSD(T) of a molecule or a capped cluster in a triple-zeta basis, with MP2 in a quadruple-zeta one, in PySCF, 3 runs (2 to 15 atoms): 5 to 73 s each on 8 vCPUs (AMD EPYC, Intel Xeon).", "CCSD(T) of a molecule or a capped cluster in a triple-zeta basis, with MP2 in a quadruple-zeta one, in PySCF, 4 runs (25 to 27 atoms): 1,722 to 2,430 s each on 16 vCPUs (AMD EPYC, Intel Xeon)."]}